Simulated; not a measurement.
{"material": "amorphous Sb₂₁Te₇₉", "family": "chalcogenide glasses", "design": {"Ge": 0, "As": 0, "Sb": 21, "Si": 0, "Ga": 0, "chalcogens": {"Te": 100}}, "nominal_atomic_percent": {"Sb": 21, "Te": 79.0}, "method": "One small cell of this glass, which a learned potential quenched from the melt. r²SCAN-D3 in the DFT code relaxed the atoms without spin, in a cell whose volume the potential had set, and HSE06 was run on the result. A gap lies between a cell's highest filled and lowest empty levels at Γ. The gap without tail states leaves about four orbitals per hundred atoms out of each band. The formation energy is from the elements' crystals, with no correction. The quench is many orders of magnitude faster than any real melt's, and the glass has no hydrogen or pores, so a deposited film may be denser or lighter. This composition may crystallise or unmix when it is really melted. In tests r²SCAN-D3 lowered the potential's resting cells by 20 to 75 meV/atom, so the potential's structures are approximate. No glass with Sb and without Ge was compared with measurements. In such selenides this potential has given Sb four Se at 2.72 Å, where measured Ge–Ga–Sb–Se glasses have three at 2.58 Å, so this network may be its artefact.", "check_against_measurements": "None of these values has been checked against measurements.", "atoms_in_the_cell": {"Sb": 18, "Te": 65}, "shows_crystalline_order": false, "formation_energy_ev_per_atom": 0.047, "r2scan_gap_ev": 0.359, "r2scan_gap_without_tail_states_ev": 0.745, "hse06_gap_ev": 0.483, "hse06_gap_without_tail_states_ev": 0.984, "relaxation": {"converged": true, "steps": 27, "energy_change_ev": -3.354, "largest_force_left_ev_per_angstrom": 0.052}, "structure_from_the_learned_potential": {"cubic_cell_side_angstrom": 14.208, "positions_angstrom": {"Sb": [[8.04, 5.897, 12.327], [4.584, 9.493, 10.381], [10.371, 10.82, 0.323], [4.819, 10.115, 6.394], [5.799, 2.941, 9.836], [4.254, 6.253, 7.254], [12.015, 10.886, 10.701], [1.246, 3.344, 8.287], [6.121, 5.485, 1.897], [11.675, 4.884, 9.596], [7.663, 2.186, 13.801], [1.506, 14.206, 2.401], [11.716, 1.629, 2.631], [12.037, 4.893, 5.406], [12.245, 13.114, 5.633], [1.826, 7.898, 3.867], [1.468, 11.198, 9.293], [5.055, 13.236, 11.706]], "Te": [[14.129, 8.967, 10.113], [13.242, 5.243, 1.646], [9.814, 0.161, 0.894], [4.552, 8.18, 0.42], [4.337, 2.783, 5.974], [2.994, 4.055, 2.057], [6.483, 1.591, 7.294], [7.637, 3.112, 2.722], [10.559, 11.018, 3.183], [8.048, 9.772, 3.535], [1.647, 6.593, 0.986], [13.022, 7.421, 4.041], [14.081, 2.661, 4.417], [0.971, 4.295, 12.3], [10.329, 4.285, 2.474], [9.848, 6.868, 6.004], [2.756, 11.341, 12.007], [2.371, 8.396, 6.899], [0.015, 0.822, 6.456], [12.88, 6.247, 11.876], [13.644, 13.059, 9.803], [3.062, 2.283, 13.477], [6.266, 8.142, 8.188], [3.212, 1.028, 10.688], [0.234, 10.908, 6.151], [9.051, 13.428, 8.243], [7.656, 11.361, 5.805], [13.06, 11.773, 13.749], [7.315, 9.262, 14.162], [12.306, 9.04, 6.321], [10.184, 7.395, 9.028], [2.927, 5.28, 9.679], [5.691, 4.231, 13.033], [10.096, 0.813, 4.895], [8.014, 4.74, 5.995], [6.628, 12.433, 1.874], [0.033, 9.229, 0.23], [5.111, 0.174, 0.397], [4.115, 7.161, 12.002], [10.33, 3.001, 7.354], [7.739, 5.089, 9.559], [8.643, 6.809, 1.327], [1.112, 0.093, 13.8], [7.509, 1.019, 11.072], [7.041, 10.367, 11.531], [11.638, 8.225, 0.682], [4.724, 9.033, 3.612], [10.496, 8.061, 11.86], [13.16, 12.972, 2.906], [5.474, 12.328, 8.799], [3.185, 13.747, 8.065], [9.603, 12.564, 11.844], [2.985, 12.378, 5.26], [6.224, 6.68, 4.592], [6.357, 13.651, 4.365], [13.388, 2.818, 0.212], [10.407, 10.911, 8.219], [13.728, 5.61, 7.69], [9.864, 3.814, 12.768], [4.578, 1.739, 3.297], [13.766, 2.537, 10.472], [11.391, 0.363, 12.797], [2.677, 11.615, 2.518], [2.417, 5.251, 4.642], [11.113, 0.926, 9.153]]}}, "structure_relaxed_by_dft": {"cubic_cell_side_angstrom": 14.208, "positions_angstrom": {"Sb": [[8.206, 5.907, 12.422], [4.266, 9.563, 10.227], [10.082, 11.177, 0.708], [4.84, 9.965, 6.302], [5.804, 2.97, 9.872], [4.425, 6.012, 6.87], [12.428, 10.719, 11.382], [1.212, 3.725, 8.112], [6.06, 5.248, 1.812], [11.654, 4.789, 9.746], [7.708, 1.992, 13.841], [1.753, 0.107, 2.929], [11.974, 1.615, 2.748], [12.015, 4.892, 5.48], [12.007, 13.121, 5.67], [1.85, 8.07, 3.936], [1.38, 11.146, 8.803], [5.253, 13.25, 11.343]], "Te": [[0.626, 8.978, 11.405], [13.383, 5.122, 1.888], [9.916, 0.206, 1.096], [4.385, 8.498, 0.211], [3.899, 2.199, 5.806], [3.016, 4.51, 1.903], [6.362, 2.016, 7.062], [7.677, 3.072, 2.468], [10.813, 10.752, 3.526], [8.251, 9.485, 3.614], [1.905, 7.161, 0.834], [13.053, 7.199, 3.931], [14.208, 2.563, 4.795], [0.962, 4.728, 12.052], [10.694, 4.332, 2.521], [9.798, 6.813, 5.879], [2.691, 11.345, 11.795], [2.343, 7.962, 6.834], [13.922, 0.734, 6.852], [12.93, 6.772, 11.835], [13.543, 12.797, 9.785], [3.221, 2.126, 13.381], [6.266, 8.018, 7.816], [3.196, 1.045, 10.809], [0.243, 10.791, 6.04], [9.448, 13.211, 7.927], [7.474, 11.205, 5.774], [13.042, 11.759, 14.113], [7.205, 9.817, 13.579], [12.179, 9.311, 7.117], [10.084, 7.188, 8.865], [2.871, 5.194, 9.865], [5.786, 4.079, 13.026], [10.145, 0.894, 4.775], [8.086, 4.56, 6.134], [6.88, 11.958, 1.82], [13.872, 9.379, 1.162], [5.575, 14.151, 0.438], [4.556, 7.296, 11.942], [10.632, 2.976, 7.644], [7.669, 5.285, 9.597], [8.434, 7.229, 1.264], [0.792, 0.856, 14.135], [7.475, 0.894, 10.822], [6.924, 10.446, 10.853], [11.022, 8.254, 0.563], [4.775, 8.837, 3.645], [10.245, 8.144, 11.767], [13.202, 12.981, 3.113], [5.281, 12.658, 8.489], [2.718, 13.498, 7.758], [9.712, 12.312, 11.996], [2.77, 12.192, 4.665], [6.291, 6.329, 4.605], [6.308, 13.422, 4.339], [13.113, 2.972, 13.882], [10.164, 10.639, 8.618], [13.579, 5.919, 7.818], [10.128, 3.896, 12.636], [4.573, 1.393, 3.04], [14.006, 2.724, 10.4], [11.375, 0.175, 12.885], [2.722, 11.871, 1.846], [2.372, 5.336, 4.492], [10.809, 0.902, 9.608]]}}, "run_times": ["a learned potential's quench at 0.5 K/ps in LAMMPS, 4 melts to a run, 4 runs (400 atoms): 5,359 to 6,259 s each on 4 vCPUs (AMD EPYC).", "a learned potential's quench of 6 small cells in LAMMPS (78 atoms): 231 s on 4 vCPUs (AMD EPYC).", "r²SCAN-D3 relaxation, 6 runs (77 to 83 atoms): 298 to 562 s each on 16 vCPUs (AMD EPYC, Intel Xeon).", "r²SCAN-D3 single point, 6 runs (77 to 83 atoms): 10 to 43 s each on 16 vCPUs (AMD EPYC, Intel Xeon).", "HSE06 single point, 6 runs (77 to 83 atoms): 60 to 78 s each on 16 vCPUs (Intel Xeon)."]}